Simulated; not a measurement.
{"formula": "CsNF6", "space_group": "R-3m", "property": "spin–orbit splittings at the band edges", "method": {"name": "r²SCAN with spin–orbit coupling", "program": "dft", "known_error": "In our tests on 11 semiconductors with no atom heavier than tellurium, r²SCAN's split-off energies were typically 5% under the measured ones (in Carrier and Wei, arXiv:cond-mat/0403409), while its gaps are usually too narrow, and its spin splittings have had only one test against measurement (Sakano et al., arXiv:1205.3005)."}, "notes": ["The bands, and so the gap, were made self-consistent with spin–orbit coupling, with no atom moved.", "The crystal has an inversion, which with time reversal keeps every level twofold, so no band's spins are split.", "Coordinates of k are in the reciprocal axes of the conventional cell.", "The remaining notes are on the crystal's structure and ground state.", "The gap of a halide in r²SCAN is typically 25 to 35% too narrow, by our tests."], "structure": {"cell": {"a": 5.691, "c": 13.694}, "sites": [["Cs", "3a", 0, 0, 0], ["N", "3b", 0, 0, 0.5], ["F", "18h", 0.1297, 0.8703, 0.4342]], "relaxed_in": "r²SCAN", "starting_structure": "a calculated one, made by putting other elements into a structure from the Materials Project or the Crystallography Open Database and relaxing it with the learned potential PET-OMat"}, "values": {"r²SCAN_gap_without_the_coupling_eV": 2.62, "r²SCAN_gap_with_the_coupling_eV": 2.6, "valence_top_at": "zone-boundary point k = (0, 0, 1.5)", "conduction_bottom_at": "Γ", "valence_spin_splitting_meV": 0, "valence_spin_splitting_coefficient_α_eV_Å": 0, "conduction_spin_splitting_meV": 0, "conduction_spin_splitting_coefficient_α_eV_Å": 0}, "ground_state": {"method": "r²SCAN", "program": "dft", "energy_above_hull_meV_per_atom": 235, "magnetic_order": "none"}, "notes_on_the_results": {"notes": ["Without the coupling, the valence edge at the zone-boundary point k = (0, 0, 1.5) has three levels within 207 meV. With it, the second pair of levels there lies 33 meV lower than the first, and the third 227 meV lower. The closest fit to one threefold level has a split-off energy of 54 meV. That doesn't count as a value, since unrelated levels can fit an energy so far under their spread by chance.", "Without the coupling, the conduction edge isn't a threefold level that lies clear of the other bands, so it gets no split-off energy."]}, "run_times": {"this_property": ["r²SCAN+SOC single point with band energies (8 atoms, 4×4×4 k-mesh, with a search for the band edges over many further k-points): 5 s on 16 vCPUs (AMD EPYC)."]}}